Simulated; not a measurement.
{"formula": "Pr2Te4O11", "space_group": "C2/c", "property": "relaxed structure and formation energy", "method": {"name": "r²SCAN", "program": "our DFT code", "known_error": "On compounds of trivalent lanthanides with 4f in the core in our tests, it missed measured volumes by 1.5% and five formation enthalpies by 0.1 eV per atom on average. Its competing phases and elements may have used any of our builds. Put on one zero, their energies agreed within 0.13 meV per atom in nine of ten, but about one magnetic run in fifty ended in another state."}, "notes": ["A learned potential took the relaxation's first steps, and DFT finished it. No distortion of lower symmetry was looked for, except any that an order of spins or orbitals brings, so the crystal may be unstable against one.", "The values with spin–orbit coupling rest on a further run, with no atom moved. All the others leave it out. In our tests on six compounds, our DFT code and VASP differed by 0.01 eV per atom on average in the coupling's effect on the formation energy.", "The hull is built from a list of measured and predicted phases of these elements, in the same method. Most of those were relaxed by a learned potential and then loosely by DFT, which in a few left the potential's cell as it was.", "A label such as Te1 counts that element's sites, in the structure's order.", "The formation energy is relative to double hcp Pr, trigonal Te and O₂ molecules.", "Our list of phases has no other structure of this formula, so none was compared.", "Pr is calculated as trivalent, with its 4f electrons held in the core, so their moment and levels are left out. Its PAW file is pslibrary's, regenerated with an added f projector that was set by agreement with VASP.", "Holding 4f in the core leaves false steps in formation energy from one lanthanide to the next. In our tests against measurement, and relative to La₂O₃, the sesquioxides in plain r²SCAN are bound too weakly by 0.4 eV for each Pr, 0.25 for Nd and 0.1 for Sm, and too strongly by up to 0.1 for Tb to Er and 0.2 for Tm. Gd's and Lu's, with 4f in the valence, are 0.15 and 0.2 too weak on that scale. The steps are smaller in alloys. The energy above the hull mostly cancels these steps. A frozen 4f shell overstates the lanthanides' contraction. In our r²SCAN tests against measured cells, insulators' volumes were typically 2% too large with Pr or Nd and 1 to 2% too small with Dy to Tm, against 0.5% too large with Y, La or Lu. Pr's filled 4f level can really lie above the anions' bands, and narrow the gap greatly. Pr₂O₃'s measured optical gap is 3.9 eV (quoted by Boust et al., arXiv:2110.00400), while in our test HSE06 gave 5.3 with Pr's 4f shell frozen.", "The gap in r²SCAN is usually too narrow, unless a real 4f level lies inside it.", "Its values with spin–orbit coupling are our DFT code's without it, plus the changes that VASP finds in r²SCAN, since our DFT code can't add it with our PAW files that hold 4f electrons in the core."], "structure": {"cell": {"a": 12.756, "b": 5.283, "c": 16.475, "beta": 105.44}, "sites": [["Pr", "8f", 0.1178, 0.2449, 0.0375], ["Te", "8f", 0.1184, 0.2261, 0.7011], ["Te", "8f", 0.1319, 0.2205, 0.3727], ["O", "4e", 0, 0.6522, 0.25], ["O", "8f", 0.0255, 0.0953, 0.6008], ["O", "8f", 0.0734, 0.3765, 0.4531], ["O", "8f", 0.1456, 0.45, 0.1716], ["O", "8f", 0.2073, 0.0389, 0.9421], ["O", "8f", 0.2515, 0.4312, 0.3727]], "relaxed_in": "r²SCAN", "before_relaxation": {"source": "a measured one from the Crystallography Open Database", "space_group": "C2/c", "cell": {"a": 12.688, "b": 5.236, "c": 16.292, "beta": 106.05}, "sites": [["Pr", "8f", 0.1189, 0.2442, 0.0376], ["Te", "8f", 0.1198, 0.2296, 0.703], ["Te", "8f", 0.1295, 0.2224, 0.3714], ["O", "4e", 0, 0.6458, 0.25], ["O", "8f", 0.0266, 0.0948, 0.6014], ["O", "8f", 0.0724, 0.3795, 0.4528], ["O", "8f", 0.1476, 0.4453, 0.1727], ["O", "8f", 0.2068, 0.0394, 0.9422], ["O", "8f", 0.2495, 0.4336, 0.3703]]}}, "values": {"formation_energy_eV_per_atom": -1.947, "energy_above_hull_meV_per_atom": 0, "band_gap_eV": 3.84, "gap_is_direct": false, "least_direct_gap_eV": 4.04, "density_g_per_cm3": 6.01, "volume_Å3_per_atom": 15.74, "magnetic_order_without_4f_moments": "none", "formation_energy_with_spin_orbit_eV_per_atom": -1.934, "band_gap_with_spin_orbit_eV": 3.81, "least_direct_gap_with_spin_orbit_eV": 4.01, "dimensions_of_bonding": 3, "is_polar": false, "nearest_neighbours_Å": {"Te–O": 1.84, "Pr–O": 2.4}, "neighbours": {"Pr": "8 O at 2.40 to 2.63 Å [1 more O at 3.55 Å]", "Te1": "4 O (3 at 1.84 to 2.00 and 1 at 2.45 Å) [TeO₃ trigonal pyramid]", "Te2": "3 O (1 at 1.87, 1 at 1.88 and 1 at 1.89 Å) [TeO₃ trigonal pyramid]", "O1": "2 Te at 2.00 Å (142° apart)", "O2, O3 and O5": "1 Te at 1.87 to 1.89 Å and 2 Pr at 2.42 to 2.63 Å", "O4": "1 Te at 1.84 Å and 1 Pr at 2.40 Å", "O6": "2 Te at 1.89 and 2.45 Å and 1 Pr at 2.53 Å"}, "shortest_distances_of_other_pairs_Å": {"Pr–Pr": 3.89}, "lowest_mixture_of_other_formulas": [{"formula": "Pr2Te5O13", "space_group": "P-1", "share_of_atoms": 0.84, "formation_energy_eV_per_atom": -1.806, "structure_is_by_analogy": true}, {"formula": "Pr2TeO6", "space_group": "P2_12_12_1", "share_of_atoms": 0.151, "formation_energy_eV_per_atom": -2.674, "structure_is_from": "the Materials Project"}, {"formula": "Te", "share_of_atoms": 0.008}], "energy_above_that_mixture_meV_per_atom": -25}, "measured": ["Measured at an unlisted temperature: a = 12.688 Å, b = 5.236 Å, c = 16.292 Å and β = 106.05° (Ijjaali et al., Journal of Alloys and Compounds 354, 115, 2003; COD 1531569). The relaxed volume is 2.9% larger. In the measured cell, the relaxed fractional coordinates put every atom within 0.05 Å of its measured place.", "Measured: volume 14.89 Å³/atom (diffraction).", "Measured: volume 15.30 Å³/atom (diffraction)."], "notes_on_the_results": {"notes": ["Through its 8 O, Pr shares edges with 3 Pr and 1 Te, and corners with 7 Te. Through its 4 O, Te1 shares an edge with 1 Pr, and corners with 2 Pr and 2 Te (Te–O–Te 117 to 142°). Through its 3 O, Te2 shares corners with 5 Pr and 1 Te (Te–O–Te 117°).", "The relaxed crystal is itself among the listed phases, one from the Materials Project, and the Materials Project or the COD lists a sample in its space group.", "No moments survive from a start with parallel spins.", "The band gap is indirect, from Γ to a point near k = (0, 0.57, 0). The least direct gap lies at a point near k = (1, 0.34, 0). Here k is in the reciprocal axes of the conventional cell.", "In VASP's r²SCAN, the gap with spin–orbit coupling is 3.80 eV, against 3.82 eV without it."]}, "run_times": {"relaxation_and_ground_state": ["The learned potential PET-OMat, first guess at the structure, which DFT may not use (34 atoms): 18 s on 4 vCPUs (AMD EPYC).", "Our DFT code, r²SCAN single point, 2 runs (34 atoms): 15 s (25 k-points, spin-polarised) and 28 s (98 k-points) on 16 vCPUs (AMD EPYC).", "Our DFT code, r²SCAN relaxation (34 atoms, 25 k-points, 10 steps): 34 s on 16 vCPUs (AMD EPYC).", "Our DFT code, r²SCAN single point with band energies, 3 runs (34 atoms, 25 k-points): from 13 s (bands at 45 k-points) to 33 s (bands at 48 k-points) on 16 vCPUs, summing to 67 s."]}}